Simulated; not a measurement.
{"film": "amorphous In–Ge oxide (In:Ge = 5:1)", "defect": "an oxygen vacancy", "series": "Oxygen vacancies in amorphous In–Ge oxide (In:Ge = 5:1), from site to site", "method": "Plane-wave PAW DFT in our DFT code, at the one k-point (¼, ¼, ¼) and at the film's own fixed lattice. r²SCAN found the structures, with the middle of a smooth cutoff at 330 eV in the searches and then at 540 eV. HSE06, DD-PBE0 and HISS are single points at those structures, at 510 eV. DD-PBE0 has 1/ε∞ = 0.26 of exact exchange, by the film's calculated ε∞, and HISS is a double range-separated hybrid. An even number of electrons was relaxed without spin, and then tested for a lower magnetic state in r²SCAN, but in the hybrids only at saddles with a narrow gap. \"HSE06, relaxed\" is no single point, but has each structure converged again in HSE06. At each charge DFT relaxed starting structures about the site, and for a full shell that stayed there a learned potential proposed more. The lowest form at the site was taken, which needn't be the lowest in the cell. Where hops were searched, it then settled, step by step, into any lower minimum that it reaches with its electrons kept, either over less than 0.2 eV or, if that minimum is no hop away, by a way no higher than its lowest hop. Values are for the settled form unless they say otherwise. A vacancy lies at that O site of the perfect film which is left over when all O are matched to those by the least movement, so it can move while trapped electrons stay on some of the same metals. An ionised one often settles at another site, and its main level then includes that move. Annealing, which wasn't done, would let an ionised one find lower sites and the glass close up further about it, and so raise its levels. Where no other start held two electrons, some moved metals or an O by 1 to 3 Å to make room for them, and how fast such a form arises is unknown. A formation energy has the Fermi level at the conduction edge, counts O from ½O₂ and H from ½H₂ at rest, and has Kumagai and Oba's correction for a charge's images. A level (q/q′) is the Fermi level at which those charges tie. Levels are counted from the same method's conduction edge in the perfect cell, with its atoms at rest, so a negative one is in the gap and a positive one in the band. That edge is at Γ, from a 2×2×2 mesh. Electrons that spread over more than a quarter of the atoms are the band's, and give no value. Atoms' shares and charges, lengths and harmonic wavenumbers are r²SCAN's. A free energy adds the ideal gas and three modes for each atom that comes or goes, and no other change in the film's vibrations or edges. To see whether the glass itself had relaxed, each full shell's form was undone, with any missing O put back in the best of up to 25 holes. A form one hop away wasn't, and may include such a gain. It's the end of one of the lowest few hops, and others may end lower. A metal counts as bonded to O and to H within 2.65 and 2.45 Å for In and 2.35 and 2.1 Å for Ge. A bond to O is broken or made if it passes that by 0.15 Å on both sides. Coordinates are in Å from the O, the vacant site, the H or the middle of two H.", "film's_making": "The film is modelled by 6 cubic and periodic cells of 155 atoms, with no surface and no hydrogen of their own. They're fully oxidised (In at +3, Ge at +4), so no cation dopes them, and they have no carriers. A learned potential cooled each from a melt, at 30 K/ps from 1,900 to 700 K, at no pressure. Its cations began mixed at random, and cells so small can't show whether they would separate. 1 more of this film's cells was dropped for beginning to crystallise. r²SCAN relaxed the cells to zero pressure, though a cube keeps a shear stress, mostly of 1 to 2 GPa, and aged them: it put a vacancy (neutral, and +2) or a proton at each O, or a hydride beside each metal atom, relaxed, undid that and relaxed again, and kept forms that were over 0.04 eV lower with no O–O or metal–metal bond. A wider search can still find lower ones. A sputtered or ALD film isn't made so, and its structure may differ.", "known_errors": "A random sample of defects was repeated, across some tens of amorphous oxides of In or Sn with various other cations. At the same structures, 34 r²SCAN levels differed in VASP by 0.03 eV, and 70 formation energies by 0.05 (root mean squares; 2 and 4% of the gap). From each method's conduction edge, 136 levels lay on average 0.53 eV higher in r²SCAN than in the RPA with G₀W₀'s edge, and 0.38 higher in HSE06 (20 and 14% of G₀W₀'s gap). DD-PBE0's and HISS's differed from the RPA's by 2 and 4% of it (root mean squares), though their gaps are 19 and 23% wider. None of those was a one-electron level, or that of a hydroxyl's own search. The following tests are of the same methods in amorphous In–Ga–Zn oxides, and not in this film. At 34 sites r²SCAN's search was repeated with twice the effort and another seed. Of their 60 forms, 49 kept their energy within 0.05 eV. Seven came out lower, by up to 0.4 eV (about 30% of r²SCAN's gap), and four higher, by up to 0.75. Forms in five compositions were relaxed again in cells eight times as large, in r²SCAN at the lower cutoff and with no new search. Some bare vacancies then gave their electrons to the band, and fell by 0.4 to 1.5 eV (30% of r²SCAN's gap or more), so the small cell can hold forms that a film wouldn't. They were all three neutral ones whose filled level lay within 0.3 eV of the conduction edge, three of 13 from there to 0.7, and seven of nine at +1 within 0.6, but none of 13 deeper forms. With electrons kept at the defect, 39 levels moved by 0.05 eV (root mean square; 4% of that gap), and 81 formation energies by 0.06, but 20 others, in which more than five atoms move over 0.5 Å, by 0.18 (15%). Where the ionised vacancy barely stays at its site, how far it settles depends on the search. ", "lab_check": "Nothing that this method gives for defects in this film has been checked against measurements. Against six measured amorphous oxides with Sn or Mg, HSE06's gaps were on average 31% too narrow, and HISS's and DD-PBE0's 12 and 15% off (root mean squares). What follows is of the same method in oxides of In, Ga and Zn alone. We found no measured thermodynamic level or formation energy of this defect in an amorphous film, so those and their trends with composition are unchecked. In crystalline ZnO, each method makes the vacancy deep, with no stable +1 charge, as is observed. Its filled level's depth there was 32% (1.0 eV) less than its absorption peak's energy in HSE06, which misses our bar of 0.8 eV, and 9 to 11% less in DD-PBE0 and HISS. With no bar set, 53 neutral vacancies' filled levels in amorphous InGaZnO₄ were compared with the mean optical depths of states in two sorts of transistor, which were put down to vacancies only by comparison with DFT. On average HSE06's were 17 and 31% too shallow, DD-PBE0's 36 and 13% too deep, and HISS's within 15%. HSE06's gap of amorphous InGaZnO₄ is 21% under measured ones, and DD-PBE0's and HISS's are 8 to 9% over.", "cell": {"atoms": "In50 Ge10 O95", "side_Å": 12.62, "film's_density_g/cm³": 6.45}, "site": "cell 1, site 65 (In4), an O that was chosen at random, apart from its cell's others", "that_O_in_the_perfect_film": {"its_metals_(and_how_many_O_each_has)": "In at 2.17 Å (6 O), In at 2.18 Å (5 O), In at 2.20 Å (5 O), In at 2.28 Å (6 O)", "Bader_charge_e": -1.29, "electron's_potential_energy_over_the_mean_at_O_eV": 0.15, "atoms_within_3.5_Å_xyz": "O 0.00 0.00 0.00; In -0.61 2.07 -0.24; In 0.40 -0.65 2.04; In -0.67 -0.80 -1.94; In 2.21 0.01 -0.56; O -1.68 0.99 -1.87; O 1.27 -1.74 -1.69; O 2.35 0.31 1.55; O 1.71 2.19 -0.61; O 0.89 -2.56 1.20; O 0.12 2.63 1.64; O -1.51 -1.32 2.70"}, "cell's_gap_eV": {"r²SCAN": 1.35, "HSE06": 2.33, "DD-PBE0": 3.12, "HISS": 3.3, "HSE06, relaxed": 2.38}, "calculated_static_permittivity_in_the_correction": 15.0, "charges": [{"charge": "+2", "starting_structures": "25, of which 1 went to another place or bonding", "film's_change": {"furthest_move": "O by 1.03 Å", "move_over_0.5_Å": "2 O", "bonds_broken": "1 In–O", "bonds_made": "1 In–O"}, "atoms_within_3.5_Å_xyz": "O 0.07 1.61 1.65; In -0.68 2.21 -0.18; O -1.52 0.87 -1.57; In -0.70 -0.85 -2.18; O 1.19 -1.53 -1.55; In 0.52 -0.63 2.35; In 2.53 0.05 -0.56; O 1.64 2.11 -0.59; O 2.34 0.14 1.53; O 0.87 -2.49 1.16; O -1.46 -1.24 2.73", "formation_energy_eV": {"r²SCAN": 2.6, "HSE06": 2.74, "DD-PBE0": 3.45, "HISS": 3.92, "HSE06, relaxed": 2.76}, "of_which_the_images'_correction_in_r²SCAN_eV": 0.36, "a_lower_form_one_hop_away": {"hop": "the vacancy moves", "barrier_in_r²SCAN_eV": 0.34, "formation_energy_eV": {"r²SCAN": 2.11, "HSE06": 2.2, "DD-PBE0": 2.91, "HISS": 3.35, "HSE06, relaxed": 2.25}}}, {"charge": "+1", "starting_structures": "7, of which 7 gave electrons to the conduction band", "no_form": "r²SCAN found none here, and the hybrids weren't tried."}, {"charge": "0", "starting_structures": "71, of which 49 gave electrons to the conduction band and 3 went to another place or bonding", "trapped_electrons": {"of_the_highest_filled_level": "In with 3 O has 25% (and gains 0.82 e), In with 5 O has 7% (and gains 0.23 e)", "closest_of_those_metals": "In–In at 3.03 Å, against 3.69 in the perfect film"}, "film's_change": {"furthest_move": "O by 1.39 Å", "move_over_0.5_Å": "5 O and 2 In", "bonds_broken": "4 In–O", "bonds_made": "6 In–O"}, "atoms_within_3.5_Å_xyz": "In -0.04 -0.58 1.32; In -0.58 2.02 -0.13; In -0.69 -0.86 -2.19; O -1.58 0.90 -1.78; O 1.22 -1.49 -1.68; In 2.58 -0.04 -0.51; O 0.35 2.01 1.85; O 2.20 -0.46 1.60; O 1.79 2.08 -0.47; O 0.68 -2.64 0.85; O -1.54 -1.35 2.62", "trapped_electrons'_Kohn–Sham_level_eV": {"r²SCAN": -0.39, "HSE06": -0.85, "DD-PBE0": -1.55, "HISS": -1.29, "HSE06, relaxed": -1.02}, "formation_energy_eV": {"r²SCAN": 3.77, "HSE06": 3.57, "DD-PBE0": 3.62, "HISS": 4.17, "HSE06, relaxed": 3.54}}], "level_(+2/0)_from_the_conduction_edge_eV": {"r²SCAN": 0.59, "HSE06": 0.41, "DD-PBE0": 0.09, "HISS": 0.13, "HSE06, relaxed": 0.39}, "that_level_with_the_lower_forms_one_hop_away_eV": {"r²SCAN": 0.83, "HSE06": 0.68, "DD-PBE0": 0.35, "HISS": 0.41, "HSE06, relaxed": 0.64}, "stable_charge_at_the_conduction_edge,_before_any_hop": {"r²SCAN": "+2", "HSE06": "+2", "DD-PBE0": "+2", "HISS": "+2", "HSE06, relaxed": "+2"}, "those_methods_agree_on_it": true, "notes": ["At charge 0, r²SCAN's search found a way under 0.2 eV high on which it gives electrons to the conduction band.", "At charge 0, the first starts gave no form, so further ones moved metals or an O by 1 to 3 Å, and how fast this one arises is unknown.", "At charge 0, a start in which the vacancy went to another site lay 0.7 eV lower in the search.", "At charge 0, the film doesn't go back once the defect is undone, but in r²SCAN stays 0.37 eV over where it began."], "note_on_the_runs": "A run of rough relaxations has up to four, with the time of all and the steps of the longest.", "run_times": ["rough r²SCAN relaxations of a search, in our DFT code, 49 runs (154 to 155 atoms): 85 to 2,091 s each on 4 vCPUs (AMD EPYC, Intel Xeon).", "relaxations with a learned potential, and not DFT, 2 runs (154 atoms): 5 to 8 s each on one shared H100.", "r²SCAN relaxation and single point, in our DFT code, 4 runs (154 to 155 atoms): 177 to 418 s each on 8 vCPUs (AMD EPYC, Intel Xeon).", "single points in HSE06, DD-PBE0, HISS, with the search for lower states, in our DFT code, 3 runs (154 to 155 atoms): 37 to 42 s each on one H100.", "HSE06 relaxation and single point, in our DFT code, 3 runs (154 to 155 atoms): 21 to 38 s each on one H100.", "the molecule O₂ in each method, in our DFT code (2 atoms): 46 s on one H200.", "r²SCAN force constants by finite differences, in our DFT code (155 atoms): 438 s on 8 vCPUs (Intel Xeon).", "single points in r²SCAN, HSE06, DD-PBE0, HISS, with the search for lower states, in our DFT code (155 atoms): 102 s on one H100.", "single points in HSE06, with the search for lower states, in our DFT code (155 atoms): 1,485 s on 32 vCPUs (Intel Xeon)."]}